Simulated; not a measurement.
{"formula": "CaSc3Pt8", "space_group": "R3m", "property": "electric field gradients and quadrupole couplings", "method": {"name": "r²SCAN", "program": "dft", "known_error": "These runs use's own PAW data, which differ from the ground state's."}, "notes": ["The gradients are for atoms at rest. Vzz is the tensor's principal value of largest size. A coupling is the size of eQVzz/h, for the isotope's tabulated quadrupole moment Q (Stone, IAEA, INDC(NDS)-0833, 2021). A site's number counts its element's sites in the structure's order.", "Spin–orbit coupling is left out, which can move the gradients at and beside Pt. In our tests it moved some heavy elements' by next to nothing, and Bi's in Bi₂Se₃ by over half."], "caution": "Some of these results are doubtful; see the notes after them.", "structure": {"cell": {"a": 5.313, "c": 26.033}, "sites": [["Ca", "3a", 0, 0, 0], ["Sc", "3a", 0, 0, 0.1268], ["Sc", "3a", 0, 0, 0.5001], ["Sc", "3a", 0, 0, 0.6216], ["Pt", "3a", 0, 0, 0.3126], ["Pt", "3a", 0, 0, 0.8125], ["Pt", "9b", 0.1657, 0.8343, 0.3974], ["Pt", "9b", 0.1677, 0.8323, 0.8944]], "relaxed_in": "r²SCAN", "starting_structure": "a guess, made by putting other elements into a known structure and scaling its cell"}, "values": {"sites": {"Ca": {"Vzz_1e21_V_per_m2": 0.06, "asymmetry": 0.0, "isotope": "43Ca", "quadrupole_coupling_size_MHz": 0.059, "highest_NQR_line_MHz": 0.013}, "Sc1": {"Vzz_1e21_V_per_m2": -0.05, "asymmetry": 0.0, "isotope": "45Sc", "quadrupole_coupling_size_MHz": 0.254, "highest_NQR_line_MHz": 0.054}, "Sc2": {"Vzz_1e21_V_per_m2": -0.17, "asymmetry": 0.0, "isotope": "45Sc", "quadrupole_coupling_size_MHz": 0.889, "highest_NQR_line_MHz": 0.19}, "Sc3": {"Vzz_1e21_V_per_m2": 0.34, "asymmetry": 0.0, "isotope": "45Sc", "quadrupole_coupling_size_MHz": 1.81, "highest_NQR_line_MHz": 0.389}, "Pt1": {"Vzz_1e21_V_per_m2": -27.7, "asymmetry": 0.0, "Vzz_axis": "along c"}, "Pt2": {"Vzz_1e21_V_per_m2": -21.4, "asymmetry": 0.0, "Vzz_axis": "along c"}, "Pt3": {"Vzz_1e21_V_per_m2": -25.9, "asymmetry": 0.17, "Vzz_axis": "at 34° to its shortest bond (to Pt)"}, "Pt4": {"Vzz_1e21_V_per_m2": -22.4, "asymmetry": 0.37, "Vzz_axis": "at 36° to its shortest bond (to Pt)"}}}, "ground_state": {"method": "r²SCAN", "program": "dft", "energy_above_hull_meV_per_atom": 171, "magnetic_order": "none"}, "notes_on_the_results": {"notes": ["By Löwdin's projections in the DFT code, Pt1's d orbitals hold 9.01 electrons, and dxy + dx²−y² − (dxz + dyz)/2 − dz² is +0.12, with z along the axis of Vzz; Pt3's d orbitals hold 9.00 electrons, and dxy + dx²−y² − (dxz + dyz)/2 − dz² is +0.13, with z along the axis of Vzz; Pt4's d orbitals hold 8.97 electrons, and dxy + dx²−y² − (dxz + dyz)/2 − dz² is +0.10, with z along the axis of Vzz. These counts move charge from anions to cations, so they compare only between sites with like neighbours, and to about 0.03 electron. A positive imbalance makes Vzz more positive, but uneven p orbitals, which aren't counted, often outweigh it.", "The gradient at Pt1, Pt2, Pt3 and Pt4 is what is left of large parts that cancel.", "At Ca, Sc1, Sc2 and Sc3, a coarser mesh of k-points may change the gradient by up to a quarter, or by 0.04 × 10²¹ V/m² where it is small.", "We haven't compared a gradient at Pt1, Pt2, Pt3 and Pt4 with measurement, so the known error doesn't cover it."]}, "run_times": {"this_property": ["r²SCAN single point with electric field gradients (12 atoms, 864 k-points): 2.2 min on 4 vCPUs (Intel Xeon).", "r²SCAN single point with electric field gradients on a coarser k-mesh as a check (12 atoms, 500 k-points): 91 s on 4 vCPUs (Intel Xeon).", "r²SCAN single point (12 atoms, 500 k-points): 64 s on 4 vCPUs (Intel Xeon).", "Together these used 19 vCPU-minutes."]}}